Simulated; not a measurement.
{"series": "on bare Mo(110): M(C₅H₅)₂ dissociates at its bond to Cp", "what_changes": "the central atom M", "about": "These values are gathered from the members' own records, and the series may have further members that aren't given here. A pair of members is compared in the methods that have both. The methods disagree on it if two put it in opposite orders, each by more than any stated margin, and it's otherwise too close to tell if one is within that margin. Signs are counted likewise. A percentage is null where the mean size is within the margin. Agreement between methods doesn't show that they're right.", "quantities": [{"quantity": "the reaction energy, in eV", "methods_and_checks": ["Plane-wave PAW DFT on slabs in the DFT code, with no zero-point terms. A learned potential proposed the structures, r²SCAN+rVV10 converged them, and any other method is a single point on those. This sort of step missed our check against measurements. Against 10 barriers from the gas to the dissociation of H₂, CH₄ and NH₃ on elemental metals, derived from experiments, r²SCAN+rVV10 was off by 0.34 eV on average (55% of their mean size), and too low in 9. Of 24 differences over 0.3 eV between those cases, r²SCAN+rVV10 had the right sign in 24, and was off by 0.26 eV (35%) on average. Most of the references are for a rigid face, where ours relaxes. That of H₂ on Ru is on the way in from the gas, where ours is a later saddle. No precursor was checked. RPBE has no dispersion term, so can put a state that dispersion binds, as it does a large adsorbed molecule, far too high. The methods' agreement is therefore also counted without it."], "members": [{"member": "Co", "note": "Its own record lists a doubt. Its path starts with a bond already parted, so its barrier may be only a later part's.", "r²SCAN+rVV10": -5.03, "rev-vdW-DF2": -4.89, "RPBE": -2.71}, {"member": "Ru", "note": "Its own record lists a doubt. A deeper minimum, in which a bond had already parted, isn't counted. Its barrier is out of a deeper well, in which a bond has already changed.", "r²SCAN+rVV10": -4.48, "rev-vdW-DF2": -4.1, "RPBE": -2.03}], "agreement": {"margin": 0.03, "all methods but RPBE": {"on_each_member's_sign": {"agree": 2, "disagree": 0}, "on_each_pair's_order": {"agree": 1, "disagree": 0}}, "all methods": {"on_each_member's_sign": {"agree": 2, "disagree": 0}, "on_each_pair's_order": {"agree": 1, "disagree": 0}}, "rev-vdW-DF2 against r²SCAN+rVV10": {"on_each_member's_sign": {"agree": 2, "disagree": 0}, "on_each_pair's_order": {"agree": 1, "disagree": 0}, "mean_difference": 0.26, "mean_absolute_difference_as_percent_of_the_mean_size": 5.5, "mean_absolute_difference_in_changes_between_members_as_percent_of_their_mean_size": 43.6}, "RPBE against r²SCAN+rVV10": {"on_each_member's_sign": {"agree": 2, "disagree": 0}, "on_each_pair's_order": {"agree": 1, "disagree": 0}, "mean_difference": 2.39, "mean_absolute_difference_as_percent_of_the_mean_size": 50.2, "mean_absolute_difference_in_changes_between_members_as_percent_of_their_mean_size": 23.6}}}]}